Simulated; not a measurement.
{"series": "Ions by the loss of OMe from Hf(OMe)3X, in the gas", "what_changes": "the ligand X", "about": "These values are gathered from the members' own records, and the series may have further members that aren't given here. A pair of members is compared in the methods that have both. The methods disagree on it if two put it in opposite orders, each by more than any stated margin, and it's otherwise too close to tell if one is within that margin. Signs are counted likewise. A percentage is null where the mean size is within the margin. Agreement between methods doesn't show that they're right.", "quantities": [{"quantity": "the threshold at 0 K of dissociative attachment, with the electron on what is lost, in eV", "methods_and_checks": ["A threshold is the least energy that an electron has to bring for the parts at rest, with no barrier or resonance calculated, and a negative one means that the step gives out energy. Single points in PySCF, in a triple-zeta basis with diffuse functions (quadruple zeta for CCSD(T)), on ωB97X-D3(BJ) structures, with a shared spin–orbit shift and, unless the value is vertical, zero-point energy. A member may never have been made. Each ion has the lowest form that any start reached. Other isomers weren't searched for, and may lie lower. Thresholds of attachment aren't checked against measurements."], "members": [{"member": "e⁻ + HfCp(OMe)3 → HfCp(OMe)2 + OCH3⁻ (X = Cp)", "ωB97M-V": 3.39, "PBE0-D3(BJ)": 3.27, "r²SCAN-D4": 3.26, "B2GP-PLYP-D3(BJ)": 3.44}, {"member": "e⁻ + Hf(iPr)(OMe)3 → Hf(iPr)(OMe)2 + OCH3⁻ (X = iPr, isopropyl)", "ωB97M-V": 3.94, "PBE0-D3(BJ)": 3.8, "r²SCAN-D4": 3.79, "B2GP-PLYP-D3(BJ)": 3.99}, {"member": "e⁻ + Hf(tBu)(OMe)3 → Hf(tBu)(OMe)2 + OCH3⁻ (X = tBu, tert-butyl)", "ωB97M-V": 3.93, "PBE0-D3(BJ)": 3.76, "r²SCAN-D4": 3.72, "B2GP-PLYP-D3(BJ)": 3.97}, {"member": "e⁻ + Hf(CF3)(OMe)3 → Hf(CF3)(OMe)2 + OCH3⁻ (X = CF3, trifluoromethyl)", "ωB97M-V": 3.98, "PBE0-D3(BJ)": 3.87, "r²SCAN-D4": 3.85, "B2GP-PLYP-D3(BJ)": 4.04}, {"member": "e⁻ + Hf(vinyl)(OMe)3 → Hf(vinyl)(OMe)2 + OCH3⁻ (X = vinyl, vinyl)", "note": "Hf(vinyl)(OMe)2 has 1 further Hf–C contact at a bonding distance (2.62 Å).", "ωB97M-V": 3.8, "PBE0-D3(BJ)": 3.68, "r²SCAN-D4": 3.64, "B2GP-PLYP-D3(BJ)": 3.87}, {"member": "e⁻ + HfPh(OMe)3 → HfPh(OMe)2 + OCH3⁻ (X = Ph)", "ωB97M-V": 3.88, "PBE0-D3(BJ)": 3.77, "r²SCAN-D4": 3.73, "B2GP-PLYP-D3(BJ)": 3.94}, {"member": "e⁻ + Hf(SiH3)(OMe)3 → Hf(SiH3)(OMe)2 + OCH3⁻ (X = SiH3, silyl)", "ωB97M-V": 3.96, "PBE0-D3(BJ)": 3.87, "r²SCAN-D4": 3.85, "B2GP-PLYP-D3(BJ)": 4.04}, {"member": "e⁻ + Hf(SiMe3)(OMe)3 → Hf(SiMe3)(OMe)2 + OCH3⁻ (X = SiMe3, trimethylsilyl)", "ωB97M-V": 4.01, "PBE0-D3(BJ)": 3.93, "r²SCAN-D4": 3.9, "B2GP-PLYP-D3(BJ)": 4.1}, {"member": "e⁻ + HfCl(OMe)3 → HfCl(OMe)2 + OCH3⁻ (X = Cl)", "ωB97M-V": 3.68, "PBE0-D3(BJ)": 3.58, "r²SCAN-D4": 3.55, "B2GP-PLYP-D3(BJ)": 3.74}, {"member": "e⁻ + Hf(NHMe)(OMe)3 → Hf(NHMe)(OMe)2 + OCH3⁻ (X = NHMe, methylamido)", "ωB97M-V": 3.64, "PBE0-D3(BJ)": 3.51, "r²SCAN-D4": 3.47, "B2GP-PLYP-D3(BJ)": 3.68}, {"member": "e⁻ + Hf(NHtBu)(OMe)3 → Hf(NHtBu)(OMe)2 + OCH3⁻ (X = NHtBu, tert-butylamido)", "ωB97M-V": 3.67, "PBE0-D3(BJ)": 3.54, "r²SCAN-D4": 3.49, "B2GP-PLYP-D3(BJ)": 3.71}, {"member": "e⁻ + Hf(NiPr2)(OMe)3 → Hf(NiPr2)(OMe)2 + OCH3⁻ (X = NiPr2, diisopropylamido)", "ωB97M-V": 3.69, "PBE0-D3(BJ)": 3.55, "r²SCAN-D4": 3.51, "B2GP-PLYP-D3(BJ)": 3.73}, {"member": "e⁻ + Hf(OMe)4 → Hf(OMe)3 + OCH3⁻ (X = OMe, methoxo)", "ωB97M-V": 3.62, "PBE0-D3(BJ)": 3.5, "r²SCAN-D4": 3.46, "B2GP-PLYP-D3(BJ)": 3.66, "CCSD(T)": 3.62}, {"member": "e⁻ + Hf(OMe)3(OSiMe3) → Hf(OMe)2(OSiMe3) + OCH3⁻ (X = OSiMe3, trimethylsiloxo)", "ωB97M-V": 3.68, "PBE0-D3(BJ)": 3.56, "r²SCAN-D4": 3.51, "B2GP-PLYP-D3(BJ)": 3.72}, {"member": "e⁻ + Hf(OMe)3(SMe) → Hf(OMe)2(SMe) + OCH3⁻ (X = SMe, methanethiolato)", "ωB97M-V": 3.73, "PBE0-D3(BJ)": 3.61, "r²SCAN-D4": 3.58, "B2GP-PLYP-D3(BJ)": 3.79}], "agreement": {"margin": 0.05, "all methods": {"on_each_member's_sign": {"agree": 15, "disagree": 0}, "on_each_pair's_order": {"agree": 78, "disagree": 0, "too_close_to_tell": 27}}, "PBE0-D3(BJ) against ωB97M-V": {"on_each_member's_sign": {"agree": 15, "disagree": 0}, "on_each_pair's_order": {"agree": 79, "disagree": 0, "too_close_to_tell": 26}, "mean_difference": -0.12, "mean_absolute_difference_as_percent_of_the_mean_size": 3.2, "mean_absolute_difference_in_changes_between_members_as_percent_of_their_mean_size": 12.2}, "r²SCAN-D4 against ωB97M-V": {"on_each_member's_sign": {"agree": 15, "disagree": 0}, "on_each_pair's_order": {"agree": 79, "disagree": 0, "too_close_to_tell": 26}, "mean_difference": -0.153, "mean_absolute_difference_as_percent_of_the_mean_size": 4.0, "mean_absolute_difference_in_changes_between_members_as_percent_of_their_mean_size": 16.1}, "B2GP-PLYP-D3(BJ) against ωB97M-V": {"on_each_member's_sign": {"agree": 15, "disagree": 0}, "on_each_pair's_order": {"agree": 80, "disagree": 0, "too_close_to_tell": 25}, "mean_difference": 0.0547, "mean_absolute_difference_as_percent_of_the_mean_size": 1.4, "mean_absolute_difference_in_changes_between_members_as_percent_of_their_mean_size": 8.9}}}, {"quantity": "the threshold at 0 K of dissociative ionisation, in eV", "methods_and_checks": ["A threshold is the least energy that an electron has to bring for the parts at rest, with no barrier or resonance calculated, and a negative one means that the step gives out energy. Single points in PySCF, in a triple-zeta basis with diffuse functions (quadruple zeta for CCSD(T)), on ωB97X-D3(BJ) structures, with a shared spin–orbit shift and, unless the value is vertical, zero-point energy. A member may never have been made. Each ion has the lowest form that any start reached. Other isomers weren't searched for, and may lie lower. The check that follows covers only the members that are marked as within it. On 16 measured thresholds of dissociative ionisation (of halomethanes, three hydrides and three carbonyls), ωB97M-V is off by a mean of 0.25 eV (2.1%), which passes the limit of 3% that was set beforehand, as do its trends."], "members": [{"member": "e⁻ + HfCp(OMe)3 → HfCp(OMe)2⁺ + OCH3 + 2 e⁻ (X = Cp)", "ωB97M-V": 10.44, "PBE0-D3(BJ)": 10.29, "r²SCAN-D4": 10.37, "B2GP-PLYP-D3(BJ)": 10.51}, {"member": "e⁻ + Hf(iPr)(OMe)3 → Hf(iPr)(OMe)2⁺ (rearranged) + OCH3 + 2 e⁻ (X = iPr, isopropyl)", "note": "Hf(iPr)(OMe)2⁺ has 1 new Hf–H contact at a bonding distance (2.37 Å). So this value isn't comparable with an intact ion's.", "ωB97M-V": 10.86, "PBE0-D3(BJ)": 10.66, "r²SCAN-D4": 10.63, "B2GP-PLYP-D3(BJ)": 10.91}, {"member": "e⁻ + Hf(tBu)(OMe)3 → Hf(tBu)(OMe)2⁺ + OCH3 + 2 e⁻ (X = tBu, tert-butyl)", "ωB97M-V": 10.82, "PBE0-D3(BJ)": 10.6, "r²SCAN-D4": 10.58, "B2GP-PLYP-D3(BJ)": 10.86}, {"member": "e⁻ + Hf(CF3)(OMe)3 → Hf(CF3)(OMe)2⁺ (rearranged) + OCH3 + 2 e⁻ (X = CF3, trifluoromethyl)", "note": "Hf(CF3)(OMe)2⁺ has 1 stretched or broken C–F bond (3.44 Å) and 1 new Hf–F contact at a bonding distance (1.90 Å). So this value isn't comparable with an intact ion's.", "ωB97M-V": 10.19, "PBE0-D3(BJ)": 10.18, "r²SCAN-D4": 10.08, "B2GP-PLYP-D3(BJ)": 10.23}, {"member": "e⁻ + Hf(vinyl)(OMe)3 → Hf(vinyl)(OMe)2⁺ + OCH3 + 2 e⁻ (X = vinyl, vinyl)", "ωB97M-V": 10.97, "PBE0-D3(BJ)": 10.8, "r²SCAN-D4": 10.78, "B2GP-PLYP-D3(BJ)": 11.05}, {"member": "e⁻ + HfPh(OMe)3 → HfPh(OMe)2⁺ (rearranged) + OCH3 + 2 e⁻ (X = Ph)", "note": "HfPh(OMe)2⁺ has 1 new Hf–C contact at a bonding distance (2.50 Å) and 1 new Hf–H contact at a bonding distance (2.27 Å). So this value isn't comparable with an intact ion's.", "ωB97M-V": 10.96, "PBE0-D3(BJ)": 10.76, "r²SCAN-D4": 10.73, "B2GP-PLYP-D3(BJ)": 11.01}, {"member": "e⁻ + Hf(SiH3)(OMe)3 → Hf(SiH3)(OMe)2⁺ + OCH3 + 2 e⁻ (X = SiH3, silyl)", "ωB97M-V": 11.47, "PBE0-D3(BJ)": 11.27, "r²SCAN-D4": 11.29, "B2GP-PLYP-D3(BJ)": 11.51}, {"member": "e⁻ + Hf(SiMe3)(OMe)3 → Hf(SiMe3)(OMe)2⁺ + OCH3 + 2 e⁻ (X = SiMe3, trimethylsilyl)", "ωB97M-V": 11.1, "PBE0-D3(BJ)": 10.88, "r²SCAN-D4": 10.9, "B2GP-PLYP-D3(BJ)": 11.14}, {"member": "e⁻ + HfCl(OMe)3 → HfCl(OMe)2⁺ + OCH3 + 2 e⁻ (X = Cl)", "ωB97M-V": 11.64, "PBE0-D3(BJ)": 11.47, "r²SCAN-D4": 11.47, "B2GP-PLYP-D3(BJ)": 11.7}, {"member": "e⁻ + Hf(NHMe)(OMe)3 → Hf(NHMe)(OMe)2⁺ + OCH3 + 2 e⁻ (X = NHMe, methylamido)", "ωB97M-V": 10.84, "PBE0-D3(BJ)": 10.65, "r²SCAN-D4": 10.65, "B2GP-PLYP-D3(BJ)": 10.88}, {"member": "e⁻ + Hf(NHtBu)(OMe)3 → Hf(NHtBu)(OMe)2⁺ (rearranged) + OCH3 + 2 e⁻ (X = NHtBu, tert-butylamido)", "note": "Hf(NHtBu)(OMe)2⁺ has 1 new Hf–C contact at a bonding distance (2.52 Å). So this value isn't comparable with an intact ion's.", "ωB97M-V": 10.63, "PBE0-D3(BJ)": 10.43, "r²SCAN-D4": 10.43, "B2GP-PLYP-D3(BJ)": 10.67}, {"member": "e⁻ + Hf(NiPr2)(OMe)3 → Hf(NiPr2)(OMe)2⁺ (rearranged) + OCH3 + 2 e⁻ (X = NiPr2, diisopropylamido)", "note": "Hf(NiPr2)(OMe)2⁺ has 1 new Hf–C contact at a bonding distance (2.51 Å). So this value isn't comparable with an intact ion's.", "ωB97M-V": 10.41, "PBE0-D3(BJ)": 10.19, "r²SCAN-D4": 10.19, "B2GP-PLYP-D3(BJ)": 10.43}, {"member": "e⁻ + Hf(OMe)4 → Hf(OMe)3⁺ + OCH3 + 2 e⁻ (X = OMe, methoxo)", "ωB97M-V": 11.02, "PBE0-D3(BJ)": 10.84, "r²SCAN-D4": 10.84, "B2GP-PLYP-D3(BJ)": 11.06, "CCSD(T)": 11.12}, {"member": "e⁻ + Hf(OMe)3(OSiMe3) → Hf(OMe)2(OSiMe3)⁺ (rearranged) + OCH3 + 2 e⁻ (X = OSiMe3, trimethylsiloxo)", "note": "Hf(OMe)2(OSiMe3)⁺ has 1 new Hf–C contact at a bonding distance (2.39 Å) and 1 new Hf–Si contact at a bonding distance (2.79 Å). So this value isn't comparable with an intact ion's.", "ωB97M-V": 10.7, "PBE0-D3(BJ)": 10.51, "r²SCAN-D4": 10.51, "B2GP-PLYP-D3(BJ)": 10.74}, {"member": "e⁻ + Hf(OMe)3(SMe) → Hf(OMe)2(SMe)⁺ + OCH3 + 2 e⁻ (X = SMe, methanethiolato)", "ωB97M-V": 11.23, "PBE0-D3(BJ)": 11.0, "r²SCAN-D4": 11.01, "B2GP-PLYP-D3(BJ)": 11.26}], "agreement": {"margin": 0.05, "all methods": {"on_each_member's_sign": {"agree": 15, "disagree": 0}, "on_each_pair's_order": {"agree": 96, "disagree": 0, "too_close_to_tell": 9}}, "PBE0-D3(BJ) against ωB97M-V": {"on_each_member's_sign": {"agree": 15, "disagree": 0}, "on_each_pair's_order": {"agree": 97, "disagree": 0, "too_close_to_tell": 8}, "mean_difference": -0.183, "mean_absolute_difference_as_percent_of_the_mean_size": 1.7, "mean_absolute_difference_in_changes_between_members_as_percent_of_their_mean_size": 10.5}, "r²SCAN-D4 against ωB97M-V": {"on_each_member's_sign": {"agree": 15, "disagree": 0}, "on_each_pair's_order": {"agree": 99, "disagree": 0, "too_close_to_tell": 6}, "mean_difference": -0.188, "mean_absolute_difference_as_percent_of_the_mean_size": 1.7, "mean_absolute_difference_in_changes_between_members_as_percent_of_their_mean_size": 10.6}, "B2GP-PLYP-D3(BJ) against ωB97M-V": {"on_each_member's_sign": {"agree": 15, "disagree": 0}, "on_each_pair's_order": {"agree": 98, "disagree": 0, "too_close_to_tell": 7}, "mean_difference": 0.0453, "mean_absolute_difference_as_percent_of_the_mean_size": 0.4, "mean_absolute_difference_in_changes_between_members_as_percent_of_their_mean_size": 3.5}}}, {"quantity": "the threshold at 0 K of dissociative attachment, with the electron on what remains, in eV", "methods_and_checks": ["A threshold is the least energy that an electron has to bring for the parts at rest, with no barrier or resonance calculated, and a negative one means that the step gives out energy. Single points in PySCF, in a triple-zeta basis with diffuse functions (quadruple zeta for CCSD(T)), on ωB97X-D3(BJ) structures, with a shared spin–orbit shift and, unless the value is vertical, zero-point energy. A member may never have been made. Each ion has the lowest form that any start reached. Other isomers weren't searched for, and may lie lower. Thresholds of attachment aren't checked against measurements."], "members": [{"member": "e⁻ + HfCp(OMe)3 → HfCp(OMe)2⁻ + OCH3 (X = Cp)", "ωB97M-V": 4.86, "PBE0-D3(BJ)": 4.64, "r²SCAN-D4": 4.65, "B2GP-PLYP-D3(BJ)": 4.83}, {"member": "e⁻ + Hf(iPr)(OMe)3 → Hf(iPr)(OMe)2⁻ + OCH3 (X = iPr, isopropyl)", "ωB97M-V": 5.02, "PBE0-D3(BJ)": 4.88, "r²SCAN-D4": 4.91, "B2GP-PLYP-D3(BJ)": 5.08}, {"member": "e⁻ + Hf(tBu)(OMe)3 → Hf(tBu)(OMe)2⁻ + OCH3 (X = tBu, tert-butyl)", "ωB97M-V": 5.02, "PBE0-D3(BJ)": 4.89, "r²SCAN-D4": 4.93, "B2GP-PLYP-D3(BJ)": 5.08}, {"member": "e⁻ + Hf(CF3)(OMe)3 → Hf(CF3)(OMe)2⁻ + OCH3 (X = CF3, trifluoromethyl)", "ωB97M-V": 4.64, "PBE0-D3(BJ)": 4.57, "r²SCAN-D4": 4.63, "B2GP-PLYP-D3(BJ)": 4.75}, {"member": "e⁻ + Hf(vinyl)(OMe)3 → Hf(vinyl)(OMe)2⁻ + OCH3 (X = vinyl, vinyl)", "ωB97M-V": 5.0, "PBE0-D3(BJ)": 4.86, "r²SCAN-D4": 4.9, "B2GP-PLYP-D3(BJ)": 5.05}, {"member": "e⁻ + HfPh(OMe)3 → HfPh(OMe)2⁻ + OCH3 (X = Ph)", "ωB97M-V": 4.9, "PBE0-D3(BJ)": 4.79, "r²SCAN-D4": 4.82, "B2GP-PLYP-D3(BJ)": 4.97}, {"member": "e⁻ + Hf(SiH3)(OMe)3 → Hf(SiH3)(OMe)2⁻ + OCH3 (X = SiH3, silyl)", "ωB97M-V": 4.86, "PBE0-D3(BJ)": 4.74, "r²SCAN-D4": 4.79, "B2GP-PLYP-D3(BJ)": 4.95}, {"member": "e⁻ + Hf(SiMe3)(OMe)3 → Hf(SiMe3)(OMe)2⁻ + OCH3 (X = SiMe3, trimethylsilyl)", "ωB97M-V": 5.06, "PBE0-D3(BJ)": 4.95, "r²SCAN-D4": 4.98, "B2GP-PLYP-D3(BJ)": 5.13}, {"member": "e⁻ + HfCl(OMe)3 → HfCl(OMe)2⁻ + OCH3 (X = Cl)", "ωB97M-V": 4.53, "PBE0-D3(BJ)": 4.42, "r²SCAN-D4": 4.48, "B2GP-PLYP-D3(BJ)": 4.6}, {"member": "e⁻ + Hf(NHMe)(OMe)3 → Hf(NHMe)(OMe)2⁻ + OCH3 (X = NHMe, methylamido)", "ωB97M-V": 4.85, "PBE0-D3(BJ)": 4.69, "r²SCAN-D4": 4.73, "B2GP-PLYP-D3(BJ)": 4.89}, {"member": "e⁻ + Hf(NHtBu)(OMe)3 → Hf(NHtBu)(OMe)2⁻ + OCH3 (X = NHtBu, tert-butylamido)", "ωB97M-V": 4.86, "PBE0-D3(BJ)": 4.69, "r²SCAN-D4": 4.71, "B2GP-PLYP-D3(BJ)": 4.89}, {"member": "e⁻ + Hf(NiPr2)(OMe)3 → Hf(NiPr2)(OMe)2⁻ + OCH3 (X = NiPr2, diisopropylamido)", "ωB97M-V": 4.9, "PBE0-D3(BJ)": 4.75, "r²SCAN-D4": 4.76, "B2GP-PLYP-D3(BJ)": 4.95}, {"member": "e⁻ + Hf(OMe)4 → Hf(OMe)3⁻ + OCH3 (X = OMe, methoxo)", "ωB97M-V": 4.75, "PBE0-D3(BJ)": 4.59, "r²SCAN-D4": 4.63, "B2GP-PLYP-D3(BJ)": 4.79, "CCSD(T)": 4.68}, {"member": "e⁻ + Hf(OMe)3(OSiMe3) → Hf(OMe)2(OSiMe3)⁻ + OCH3 (X = OSiMe3, trimethylsiloxo)", "ωB97M-V": 4.68, "PBE0-D3(BJ)": 4.56, "r²SCAN-D4": 4.58, "B2GP-PLYP-D3(BJ)": 4.74}, {"member": "e⁻ + Hf(OMe)3(SMe) → Hf(OMe)2(SMe)⁻ + OCH3 (X = SMe, methanethiolato)", "ωB97M-V": 4.74, "PBE0-D3(BJ)": 4.62, "r²SCAN-D4": 4.68, "B2GP-PLYP-D3(BJ)": 4.8}], "agreement": {"margin": 0.05, "all methods": {"on_each_member's_sign": {"agree": 15, "disagree": 0}, "on_each_pair's_order": {"agree": 75, "disagree": 0, "too_close_to_tell": 30}}, "PBE0-D3(BJ) against ωB97M-V": {"on_each_member's_sign": {"agree": 15, "disagree": 0}, "on_each_pair's_order": {"agree": 78, "disagree": 0, "too_close_to_tell": 27}, "mean_difference": -0.135, "mean_absolute_difference_as_percent_of_the_mean_size": 2.8, "mean_absolute_difference_in_changes_between_members_as_percent_of_their_mean_size": 21.7}, "r²SCAN-D4 against ωB97M-V": {"on_each_member's_sign": {"agree": 15, "disagree": 0}, "on_each_pair's_order": {"agree": 75, "disagree": 0, "too_close_to_tell": 30}, "mean_difference": -0.0993, "mean_absolute_difference_as_percent_of_the_mean_size": 2.1, "mean_absolute_difference_in_changes_between_members_as_percent_of_their_mean_size": 30.1}, "B2GP-PLYP-D3(BJ) against ωB97M-V": {"on_each_member's_sign": {"agree": 15, "disagree": 0}, "on_each_pair's_order": {"agree": 78, "disagree": 0, "too_close_to_tell": 27}, "mean_difference": 0.0553, "mean_absolute_difference_as_percent_of_the_mean_size": 1.2, "mean_absolute_difference_in_changes_between_members_as_percent_of_their_mean_size": 18.2}}}]}